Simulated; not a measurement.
{"formula": "Ti2AgZn", "space_group": "P4/mmm", "property": "optical response and colour of a metal", "method": {"name": "r²SCAN", "program": "dft", "known_error": "In our tests on 21 metals, its reflectance near 633 nm missed the measured one by 4 percentage points in the median, but by 19 to 28 in copper, TiN and AuAl₂, and in an earlier test by 38 in VN."}, "notes": ["The spectrum is that of independent particles, without local fields or spin–orbit coupling. The free electrons' damping isn't calculated, but taken as 0.1 eV. The transitions between bands are smeared by 0.1 eV, and their lifetimes, which would smooth peaks and dips, are left out.", "A reflectance is a flat surface's at normal incidence, and the colour is that of its mirror reflection in daylight. They and ε are means over polarisations. The film is free-standing and has that mean ε, and the sunlight is AM1.5G. The sphere is far smaller than the wavelength, and a value for a range is a mean over photon energy. The dip is the lowest clear local minimum from 390 to 750 nm, and its place is only rough.", "r²SCAN puts the filled d bands of Ag too high, so any transitions from them begin too low, in a true metal by some tenths of an eV. These are the figures of the magnetic order that is given, and can change much with that order. The plasma energy and colour can be far off if the moments are false.", "The lowest plasmon is taken as the first energy at which ε₁ rises through zero with an ε₂ under 2, or under 5 if that zero is sharp. The strongest peak of energy loss can lie far higher. Over 8 eV ε₁ often grazes zero, so the plasmon can be many eV wide, and another zero could have counted. Its energy hasn't been tested against measurement.", "The remaining notes are on the crystal's structure and ground state.", "r²SCAN can give a metal moments that are too large, or that the real one lacks, and can choose the wrong order."], "values": {"unscreened_plasma_energy_of_free_electrons_eV": 4.51, "least_unscreened_plasma_energy_over_polarisations_eV": 3.34, "polarisation_of_plasmon_and_onset": "across c", "lowest_plasmon_eV": 13.14, "interband_onset_eV": null, "reflectance_percent": {"450 nm": 53, "550 nm": 51, "633 nm": 50, "650 nm": 50}, "permittivity_at_633_nm": {"ε1": 0.83, "ε2": 17}, "dip_in_reflectance": {"wavelength_nm": 570, "reflectance_percent": 50}, "interband_ε2": {"0.5 eV": 57, "0.75 eV": 47, "1 eV": 26, "1.25 eV": 20, "1.5 eV": 17, "2 eV": 17, "3 eV": 12, "5 eV": 6.5}, "colour_CIELAB": {"L*": 77, "a*": -1, "b*": -2, "C*": 2}, "sunlight_absorbed_by_an_opaque_piece_percent": 42, "daylight_through_a_10_nm_film_percent": 25, "width_of_hyperbolic_range_eV": 0.0, "absorption_of_a_small_sphere_in_water_um2_per_um3": {"400 to 700 nm": 17, "700 to 1350 nm": 6.8}, "mean_interband_ε2_from_800_to_2500_nm": 31}, "structure": {"cell": {"a": 2.841, "c": 8.037}, "sites": [["Ti", "2g", 0, 0, 0.2631], ["Ag", "1c", 0.5, 0.5, 0], ["Zn", "1d", 0.5, 0.5, 0.5]], "relaxed_in": "r²SCAN", "starting_structure": "a calculated one from the Alexandria database"}, "ground_state": {"method": "r²SCAN", "program": "dft", "energy_above_hull_meV_per_atom": 60, "magnetic_order": "antiferromagnetic"}, "notes_on_the_results": {"notes": ["The free electrons' plasma energy is 4.51 eV (5.0 across c and 3.3 along c). The plasmon is given for light polarised across c, where the crystal conducts best. That polarisation's ε₁ first rises through zero at 1.78 eV, but with an ε₂ of 17 that is too damped to count as a plasmon. The lowest zero that is sharp, or has little loss, is the plasmon at 13.14 eV.", "Up to 8 eV, the mean ε₂ of the transitions between bands has a local peak of 11 at 5.9 eV. For light polarised across c, the ε₂ of the transitions between bands is already over 1 at 0.3 eV, the lowest energy that is looked at, so no onset is given. A clear window, in which it stays under 1 just above the plasmon, is looked for only where the plasmon lies under 5 eV.", "At 633 nm, by axis, ε is 1.4 + 17i across c and −0.26 + 18i along c. Depending on the polarisation, it reflects 49% across c and 52% along c, a contrast of 3 points.", "Between 0.5 and 5 eV, a small sphere of it in water absorbs with its most prominent peak at 4.03 eV, where its cross-section for each volume is 58 μm² per μm³ and ε is −0.43 + 4.7i for the polarisation that absorbs most. The sphere's plasmon needs ε₁ near −3.5 and a small ε₂.", "From 5.90 eV to 6.53 eV, ε₁ is negative for one polarisation and positive for another, and that is the widest of several such stretches. But to count as hyperbolic it has to be larger in size than ε₂ in both, and no such range is 0.05 eV wide. Within that stretch it comes nearest at 6.08 eV, where ε is −3.9 + 9.1i across c and 2.3 + 7.1i along c."]}, "run_times": {"this_property": ["r²SCAN single point with independent-particle optics (4 atoms, 3,240 k-points, 1,620-point k-mesh for the optics, 60 bands, k·p interpolation between the k-points, spin-polarised): 3.1 min on 4 vCPUs (Intel Xeon)."]}}